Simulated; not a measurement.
{"formula": "TlU2O6", "space_group": "Imma", "property": "relaxed structure and formation energy", "method": {"name": "r²SCAN+U (U = 1 eV on uranium)", "program": "dft", "known_error": "On oxides and halides of Ce and uranium in our tests, it missed measured formation enthalpies by 0.04 eV per atom on average."}, "notes": ["A learned potential took the relaxation's first steps, and DFT finished it. No distortion of lower symmetry was looked for, except any that an order of spins or orbitals brings, so the crystal may be unstable against one.", "The values with spin–orbit coupling rest on a further run, with no atom moved and the spins started along c. All the others leave it out.", "The hull is built from a list of measured and predicted phases of these elements, in the same method. Most of those were relaxed by a learned potential and then loosely by DFT, which in a few left the potential's cell as it was.", "The energies of the metals with a U, and of O₂, F₂ and Cl₂, each have a shift that is fitted to measured formation enthalpies.", "A label such as U1 counts that element's sites, in the structure's order.", "The formation energy is relative to hcp Tl, uranium's fitted energy and O₂'s fitted energy.", "The moments on uranium are the spins alone, without the orbital moment, which opposes the spin and is usually as large or larger. The real moments on uranium, and their order, may be quite different, or they may vanish.", "Uranium has no stable isotope, so this crystal is radioactive.", "The formation energy isn't corrected for spin–orbit coupling.", "In our tests on UO₂, CeO₂ and CeF₃, the gap in r²SCAN+U was about 1 to 3 eV too narrow (against the measured gaps in Chen and Kaltsoyannis, J. Phys. Chem. C 126, 11426, 2022; Lukens et al., Chemical Science, 2023; and Itoh et al., Journal of Luminescence, 2009).", "With spin–orbit coupling a gap in r²SCAN+U is usually too narrow, so it needn't be nearer the real one than the gap without.", "r²SCAN+U can choose the wrong magnetic order, or give one to a crystal that really has none.", "With a U, an order of the f orbitals can distort a crystal far more than it really does."], "caution": "Some of these results are doubtful; see the notes after them.", "structure": {"cell": {"a": 7.884, "b": 7.962, "c": 11.277}, "sites": [["Tl", "4e", 0, 0.25, 0.5522], ["U", "4a", 0, 0, 0], ["U", "4c", 0.25, 0.25, 0.25], ["O", "4e", 0, 0.25, 0.3239], ["O", "4e", 0, 0.25, 0.941], ["O", "16j", 0.188, 0.0613, 0.1204]], "relaxed_in": "r²SCAN+U (U = 1 eV on uranium)", "before_relaxation": {"source": "a calculated one from the Alexandria database", "space_group": "Fd-3m", "origin_choice": 2, "cell": {"a": 11.204}, "sites": [["Tl", "8a", 0.125, 0.125, 0.125], ["U", "16d", 0.5, 0.5, 0.5], ["O", "48f", 0.4333, 0.125, 0.125]]}}, "values": {"formation_energy_eV_per_atom": -2.896, "energy_above_hull_meV_per_atom": 56, "band_gap_eV": 1.48, "gap_is_direct": true, "least_direct_gap_eV": 1.48, "density_g_per_cm3": 7.29, "volume_Å3_per_atom": 19.66, "magnetic_order": "antiferromagnetic", "kind_of_order_is_decided_in_this_method": true, "net_moment_μB_per_formula_unit": 0.0, "band_gap_with_spin_orbit_eV": 1.15, "dimensions_of_bonding": 3, "is_polar": false, "nearest_neighbours_Å": {"U–O": 2.07, "Tl–O": 2.57}, "neighbours": {"Tl": "1 O at 2.57 Å [8 more O at 3.48 to 3.58 Å]", "U1": "6 O (4 at 2.07 and 2 at 2.10 Å) [UO₆ octahedron]", "U2": "6 O (2 at 2.14 and 4 at 2.15 Å) [UO₆ octahedron, angles 87 to 93°]", "O1": "2 U at 2.14 Å (134° apart) and 1 Tl at 2.57 Å", "O2": "2 U at 2.10 Å (143° apart)", "O3": "2 U at 2.07 and 2.15 Å (141° apart)"}, "shortest_distances_of_other_pairs_Å": {"Tl–U": 3.94, "U–U": 3.94}, "lowest_mixture_of_other_formulas": [{"formula": "Tl2U2O7", "space_group": "Imma", "share_of_atoms": 0.47, "formation_energy_eV_per_atom": -2.617, "structure_is_by_analogy": true}, {"formula": "U13O34", "space_group": "Amm2", "share_of_atoms": 0.402, "formation_energy_eV_per_atom": -3.41, "structure_is_from": "the Materials Project"}, {"formula": "TlUO3", "space_group": "Pm-3m", "share_of_atoms": 0.128, "formation_energy_eV_per_atom": -2.745, "structure_is_from": "the Materials Project"}], "energy_above_that_mixture_meV_per_atom": 56}, "notes_on_the_results": {"notes": ["The crystal's relaxation moved far from the starting structure.", "The crystal's relaxation began in space group Fd-3m with 18 atoms in the primitive cell, and didn't keep that symmetry.", "Through its 6 O, each U shares corners with 6 U (U–O–U 134 to 143°). That count leaves out Tl.", "No other structure of this formula was found to lie lower.", "Occupations of the f shells' natural orbitals, out of 1 for each spin, with U = 1 eV on uranium: U2, majority 0.99, 0.23, 0.22, 0.21, 0.08, 0.07 × 2 and minority 0.18, 0.17, 0.16, 0.08, 0.07 × 2, 0.00; U1, 0.29 × 2, 0.26, 0.14, 0.13 × 2, 0.00 in both spins. These 5f orbitals are found without spin–orbit coupling, which would mix them, so the real states are combinations of them.", "The electrons with a U may settle in several states, and this is the lowest that a search found in this cell. The orbitals with a U have less symmetry than the starting structure, and the atoms were free to follow.", "The band gap is direct, at the zone-boundary point k = (0.5, 0, 0.5). Here k is in the reciprocal axes of the conventional cell."]}, "run_times": {"relaxation_and_ground_state": ["The learned potential PET-OMat, first guess at the structure, which DFT may not use (18 atoms): 8 s on 4 vCPUs (AMD EPYC).", "r²SCAN+U single point, 11 runs (18 atoms): from 41 s (3×3×3 k-mesh, light settings) to 85 s (3×3×3 k-mesh, spin-polarised, light settings) on 4 vCPUs (Intel Xeon), summing to 12 min.", "r²SCAN+U single point, 5 runs (36 atoms, 16 k-points, spin-polarised, light settings): 48 s to 2.1 min each on 16 vCPUs (Intel Xeon), summing to 7.4 min.", "r²SCAN+U search for the lowest filling of the orbitals, 3 runs (18 atoms, 2×2×2 k-mesh, spin-polarised, light settings): 46 s to 6.2 min each on 4 vCPUs (Intel Xeon), summing to 13 min.", "r²SCAN+U relaxation, 4 runs (18 atoms, spin-polarised): from 49 s (3×3×3 k-mesh, 8 steps) to 6.0 min (4×4×4 k-mesh, 19 steps) on 16 vCPUs, summing to 11 min.", "r²SCAN+U single point with band energies, 3 runs (18 atoms, spin-polarised): from 21 s (16 k-points, bands at 16 k-points) to 74 s (5×5×5 k-mesh, bands at 68 k-points) on 16 vCPUs (Intel Xeon), summing to 2.6 min.", "r²SCAN+U+SOC single point with band energies, 2 runs (18 atoms, 16 k-points): 2.3 min (bands at 16 k-points) and 8.8 min (with a search for the band edges over many further k-points) on 16 vCPUs (Intel Xeon).", "Together these used 10 vCPU-hours."]}}